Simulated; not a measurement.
{"formula": "Zr2Ni12P7", "space_group": "P-6", "property": "vacancy", "of": {"defect": "P vacancy", "site": ["P", "1e", "2/3", "1/3", 0], "charge": 0}, "method": {"name": "r²SCAN supercell, relaxed in a fixed cell", "program": "dft", "known_error": "In 25 pure metals the vacancy's energy was 0.3 eV from the measured one on average and up to 1.1 eV off; no alloy or metallic compound was checked, and of magnetic compounds only two oxides, whose O vacancies were 0.3 and 0.9 eV too high."}, "notes": ["It is in a supercell of 63 atoms that repeats every 9.6 Å.", "In the compound the chemical potential of P is at most its element's, and wherever it is lower, the vacancy costs less by as much.", "An element's sites are numbered in the order in which the structure lists them."], "structure": {"cell": {"a": 8.934, "c": 3.571}, "sites": [["Zr", "1a", 0, 0, 0], ["Zr", "1d", "1/3", "2/3", 0.5], ["Ni", "3j", 0.1001, 0.395, 0], ["Ni", "3j", 0.3903, 0.214, 0], ["Ni", "3k", 0.0539, 0.7685, 0.5], ["Ni", "3k", 0.5392, 0.1144, 0.5], ["P", "1e", "2/3", "1/3", 0], ["P", "3j", 0.0791, 0.6276, 0], ["P", "3k", 0.2568, 0.0422, 0.5]], "relaxed_in": "r²SCAN", "starting_structure": "a measured one from the Crystallography Open Database"}, "values": {"formation_energy_with_its_atom_put_in_its_element_eV": 1.75, "the_same_with_no_atom_moved_eV": 2.23, "element_as": "black P (space group Cmce; measured enthalpies usually start from red P or else from white P, which lies higher)", "change_of_net_moment_muB": 0.0}, "ground_state": {"method": "r²SCAN", "program": "dft", "energy_above_hull_meV_per_atom": 1, "magnetic_order": "none"}, "notes_on_the_results": {"notes": ["Of the sites that DFT relaxed, the cheapest is P1.", "Relaxing moves the nearest atoms: 9 Ni by between 0.09 Å inwards and 0.16 Å outwards.", "A learned potential (PET-OMat) gave DFT its first guess, and found no other low minimum by pushing the atoms around this vacancy. Further sites were relaxed only with that potential, which puts P2 and P3 higher, though it can misrank them."]}, "run_times": {"this_property": ["The learned potential PET-OMat, relaxations of a supercell with a vacancy (62 atoms, 3 defect positions): 37 s on 16 vCPUs (AMD EPYC).", "r²SCAN relaxation in a fixed cell, 2 runs (3×3×3 k-mesh, 5 steps): 48 s (62 atoms) and 4.5 min (63 atoms) on 16 vCPUs (Intel Xeon).", "r²SCAN single point, 5 runs: from 32 s (62 atoms, 3×3×3 k-mesh) to 2.4 min (62 atoms, 6×6×6 k-mesh) on 16 vCPUs (Intel Xeon), summing to 6.3 min.", "r²SCAN single point (21 atoms, 81 k-points): 26 s on 4 vCPUs (Intel Xeon).", "Together these used 3.3 vCPU-hours.", "Its runs, timed or not, include those on the perfect crystal, but not any shared ones behind its element's energy."]}}